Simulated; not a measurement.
{"formula": "C4H6ClLiN2", "space_group": "Pca2_1", "property": "large polarons", "method": {"name": "r²SCAN+rVV10, by Fröhlich's model and Feynman's solution of it, from the band masses, the Born charges and the vibrations at Γ, with the response to a field in r²SCAN", "program": "dft", "known_error": "In our tests on six simple semiconductors and halides, the electrons' coupling lay within 20% of the value that follows from measurements in five (listed by Devreese, arXiv:cond-mat/0004497) and was half of it in CuCl (whose measured phonon we took from memory), and holes, edges of d or f bands and compounds of Pb, Bi or Po weren't tested."}, "notes": ["Masses are in electron masses, at the polar phonons' energy from each band edge, and α is the Fröhlich coupling. The model leaves out short-range forces, which can trap a carrier whatever its α.", "Here k is in the reciprocal vectors of the cell that is given.", "The remaining notes are on the crystal's structure and ground state.", "The gap in r²SCAN+rVV10 is typically 20 to 30% too narrow, by our tests."], "caution": "Some of these results are doubtful; see the notes after them.", "structure": {"cell": {"a": 7.314, "b": 12.558, "c": 7.405}, "sites": [["Li", "4a", 0.0927, 0.2463, 0], ["C", "4a", 0.0432, 0.8801, 0.0411], ["C", "4a", 0.0481, 0.9942, 0.0242], ["C", "4a", 0.0826, 0.5476, 0.0289], ["C", "4a", 0.2288, 0.6219, -0.0008], ["N", "4a", 0.0535, 0.0856, 1.0103], ["N", "4a", 0.1517, 0.6804, 0.4777], ["H", "4a", -0.0303, 0.5884, 0.097], ["H", "4a", 0.0009, 0.8435, 0.9137], ["H", "4a", 0.0552, 0.1436, 0.6446], ["H", "4a", 0.0343, 0.5173, 0.8995], ["H", "4a", 0.1321, 0.4806, 0.1101], ["H", "4a", 0.1786, 0.8507, 0.0776], ["Cl", "4a", 0.22, 0.3035, 0.2688]], "relaxed_in": "r²SCAN+rVV10", "starting_structure": "a measured one from the Crystallography Open Database"}, "values": {"electron_frohlich_coupling": null, "electron_polaron_binding_meV": null, "electron_polaron_mass_m_e": null, "hole_frohlich_coupling": null, "hole_polaron_binding_meV": null, "hole_polaron_mass_m_e": null, "mean_longitudinal_polar_phonon_meV": null}, "ground_state": {"method": "r²SCAN+rVV10", "program": "dft", "energy_above_hull_meV_per_atom": 210, "magnetic_order": "none"}, "notes_on_the_results": {"notes": ["A polar vibration is so soft that the coupling depends on small errors in the forces. The lowest polar one lies at 18 cm⁻¹, and its kinetic energy is 44% N, 31% Cl and 14% C. Adding (2.5 meV)² to the square of each vibration's energy changes the coupling by more than our limit of 8%.", "ε∞ is 2.28 and ε₀ is too large to be sure of, and 1/ε∞ − 1/ε₀, as a mean over directions, is 0.195. The longitudinal polar modes that screen most lie between 5 and 55 meV. One mean stands for them only roughly. Of all this, only ε∞ counts as a value.", "Electrons, at the zone-boundary point k = (0, 0.5, 0): the conductivity mass is 3.1, and α uses ⟨√m⟩² = 3.1. Summed over the polar modes, α is 9.26, and with a mean phonon of 22 meV the length √(ħ/2mω) is 7.5 Å. The polaron is bound by 265 meV, and its mass is 360. The polaron's binding and mass are unsure, since so strongly coupled a carrier may well trap itself and hop, which a large polaron's model doesn't describe. None of these numbers for the electrons counts as a value, since they rest on that soft vibration.", "Holes, at the zone-boundary point k = (0, 0.5, 0): their bands are flat in some direction, so they have no mass, and the model doesn't apply.", "The lowest vibration at Γ, at 18 cm⁻¹, is too near zero to tell whether the crystal would distort.", "The remaining notes are on the crystal's structure and ground state.", "Its volume ends 8% smaller than in the measured structure from which it began. The calculation leaves out thermal and zero-point expansion."]}, "run_times": {"this_property": ["r²SCAN+rVV10 finite-difference Γ-point phonons with their ground state (56 atoms, 18 k-points): 6.9 min on 16 vCPUs (AMD EPYC).", "r²SCAN DFPT permittivity and Born charges with their ground state (56 atoms, 18 k-points, further k-points of its own for the field's response): 45 s on 16 vCPUs (Intel Xeon).", "r²SCAN+rVV10 single point with band energies, 2 runs (56 atoms, 18 k-points): 24 s (bands at 5 k-points) and 26 s (bands at 56 k-points) on 16 vCPUs.", "Together these used 2.3 vCPU-hours."]}}